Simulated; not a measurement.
{"series": "Rh(Me-amd)(CO)* → Rh(CO)* + Me-amd* (Me-amd is N,N'-dimethylacetamidinate, C4H9N2), on the clean faces of conductors", "what_changes": "the face", "about": "These values are gathered from the members' own records, and the series may have further members that aren't given here. A pair of members is compared in the methods that have both. The methods disagree on it if two put it in opposite orders, each by more than any stated margin, and it's otherwise too close to tell if one is within that margin. Signs are counted likewise. A percentage is null where the mean size is within the margin. Agreement between methods doesn't show that they're right.", "quantities": [{"quantity": "the reaction's energy, in eV", "methods_and_checks": ["Plane-wave PAW DFT. rev-vdW-DF2 made the structures and vibrations, from starts that learned potentials proposed, and r²SCAN+rVV10, optB88-vdW and RPBE are single points on those structures. optB88-vdW is close kin to rev-vdW-DF2, so their agreement shows little, and RPBE has no dispersion, so it binds large fragments too weakly. A star marks what is adsorbed. Each fragment is alone in its cell on a clean face, where a film that grows is crowded and rough. Energies are electronic, with no zero-point energy unless they say so. Against 9 binding energies of H, O and small molecules on Ru, Rh and Ir, derived from measurements, the mean absolute error was 0.33 eV (29% of the mean size) in rev-vdW-DF2, 0.49 (43%) in r²SCAN+rVV10, 0.33 (29%) in optB88-vdW and 0.29 (25%) in RPBE. In rev-vdW-DF2, all of them were too strong. RPBE's error is mostly that of NH₃ and two alkanes, which it binds too weakly or not at all. In rev-vdW-DF2, 7 differences between them of over 0.2 eV (0.61 on average) were 25% off, and 100% had the right sign. So rev-vdW-DF2 missed our pass mark (0.2 eV and 25%, with differences under 50% off and 85% right in sign). Trends between faces are barely tested. No measured case had a halogen, a precursor or a large ligand, or was on Mo or a compound. In all 26 whole reactions that were checked against tabulated enthalpies (of metal halides, carbonyls and RuO₄), all four methods put the way from the gaseous precursor to the film too far uphill, by a mean 1.6 to 1.9 eV a molecule (47% to 57% of the mean size). Their spread doesn't show this error, and how it's shared among the steps is unknown."], "members": [{"member": "MnP-type RhSi(011)", "rev-vdW-DF2": 0.02, "r²SCAN+rVV10": 0.03, "optB88-vdW": -0.02, "RPBE": -0.26}, {"member": "Rh(111)", "rev-vdW-DF2": 0.49, "r²SCAN+rVV10": 0.54, "optB88-vdW": 0.5, "RPBE": 0.28}, {"member": "RhAl(110)", "rev-vdW-DF2": 0.37, "r²SCAN+rVV10": 0.39, "optB88-vdW": 0.28, "RPBE": 0.03}], "agreement": {"margin": 0.05, "all methods but RPBE": {"on_each_member's_sign": {"agree": 2, "disagree": 0, "too_close_to_tell": 1}, "on_each_pair's_order": {"agree": 3, "disagree": 0}}, "all methods": {"on_each_member's_sign": {"agree": 1, "disagree": 0, "too_close_to_tell": 2}, "on_each_pair's_order": {"agree": 3, "disagree": 0}}, "r²SCAN+rVV10 against rev-vdW-DF2": {"on_each_member's_sign": {"agree": 2, "disagree": 0, "too_close_to_tell": 1}, "on_each_pair's_order": {"agree": 3, "disagree": 0}, "mean_difference": 0.0267, "mean_absolute_difference_as_percent_of_the_mean_size": 9.1, "mean_absolute_difference_in_changes_between_members_as_percent_of_their_mean_size": 8.5}, "optB88-vdW against rev-vdW-DF2": {"on_each_member's_sign": {"agree": 2, "disagree": 0, "too_close_to_tell": 1}, "on_each_pair's_order": {"agree": 3, "disagree": 0}, "mean_difference": -0.04, "mean_absolute_difference_as_percent_of_the_mean_size": 15.9, "mean_absolute_difference_in_changes_between_members_as_percent_of_their_mean_size": 21.3}, "RPBE against rev-vdW-DF2": {"on_each_member's_sign": {"agree": 1, "disagree": 0, "too_close_to_tell": 2}, "on_each_pair's_order": {"agree": 3, "disagree": 0}, "mean_difference": -0.277, "mean_absolute_difference_as_percent_of_the_mean_size": 94.3, "mean_absolute_difference_in_changes_between_members_as_percent_of_their_mean_size": 27.7}}}, {"quantity": "the barrier, as the rise from the reactants to the highest of them, the top and the products, in eV", "methods_and_checks": ["Plane-wave PAW DFT. rev-vdW-DF2 made the structures and vibrations, from starts that learned potentials proposed, and r²SCAN+rVV10, optB88-vdW and RPBE are single points on those structures. optB88-vdW is close kin to rev-vdW-DF2, so their agreement shows little, and RPBE has no dispersion, so it binds large fragments too weakly. A star marks what is adsorbed. Each fragment is alone in its cell on a clean face, where a film that grows is crowded and rough. Energies are electronic, with no zero-point energy unless they say so. Against 15 barriers of small molecules on Ru, Rh, Ir and NiAl, derived from measurements (three are those of functionals that match molecular beams, one of them RPBE), the mean absolute error was 0.41 eV (46% of the mean size) in rev-vdW-DF2, 0.50 (55%) in r²SCAN+rVV10, 0.35 (39%) in optB88-vdW and 0.16 (18%) in RPBE. On average rev-vdW-DF2 put the 7 from the gas 0.56 eV (77%) too low, the 5 splittings on the surface 0.29 eV (31%) too low and the 3 recombinations 0.28 eV (22%) too high. In rev-vdW-DF2, 29 differences between them of over 0.2 eV (0.87 on average) were 58% off, and 86% had the right sign. So rev-vdW-DF2 missed our pass mark (0.2 eV and 25%, with differences under 50% off and 85% right in sign). RPBE met it. Trends between faces are barely tested. No measured case had a halogen, a precursor or a large ligand, or was on Mo or a silicide. In all 26 whole reactions that were checked against tabulated enthalpies (of metal halides, carbonyls and RuO₄), all four methods put the way from the gaseous precursor to the film too far uphill, by a mean 1.6 to 1.9 eV a molecule (47% to 57% of the mean size). Their spread doesn't show this error, and how it's shared among the steps is unknown."], "members": [{"member": "MnP-type RhSi(011)", "rev-vdW-DF2": 0.4, "r²SCAN+rVV10": 0.42, "optB88-vdW": 0.42, "RPBE": 0.39}, {"member": "Rh(111)", "rev-vdW-DF2": 0.59, "r²SCAN+rVV10": 0.62, "optB88-vdW": 0.58, "RPBE": 0.52}, {"member": "RhAl(110)", "rev-vdW-DF2": 0.37, "r²SCAN+rVV10": 0.39, "optB88-vdW": 0.28, "RPBE": 0.21}], "agreement": {"margin": 0.05, "all methods but RPBE": {"on_each_member's_sign": {"agree": 3, "disagree": 0}, "on_each_pair's_order": {"agree": 2, "disagree": 0, "too_close_to_tell": 1}}, "all methods": {"on_each_member's_sign": {"agree": 3, "disagree": 0}, "on_each_pair's_order": {"agree": 2, "disagree": 0, "too_close_to_tell": 1}}, "r²SCAN+rVV10 against rev-vdW-DF2": {"on_each_member's_sign": {"agree": 3, "disagree": 0}, "on_each_pair's_order": {"agree": 2, "disagree": 0, "too_close_to_tell": 1}, "mean_difference": 0.0233, "mean_absolute_difference_as_percent_of_the_mean_size": 5.1, "mean_absolute_difference_in_changes_between_members_as_percent_of_their_mean_size": 4.5}, "optB88-vdW against rev-vdW-DF2": {"on_each_member's_sign": {"agree": 3, "disagree": 0}, "on_each_pair's_order": {"agree": 2, "disagree": 0, "too_close_to_tell": 1}, "mean_difference": -0.0267, "mean_absolute_difference_as_percent_of_the_mean_size": 8.8, "mean_absolute_difference_in_changes_between_members_as_percent_of_their_mean_size": 50.0}, "RPBE against rev-vdW-DF2": {"on_each_member's_sign": {"agree": 3, "disagree": 0}, "on_each_pair's_order": {"agree": 2, "disagree": 0, "too_close_to_tell": 1}, "mean_difference": -0.08, "mean_absolute_difference_as_percent_of_the_mean_size": 17.6, "mean_absolute_difference_in_changes_between_members_as_percent_of_their_mean_size": 68.2}}}]}